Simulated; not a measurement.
{"formula": "C19H13BrO3S", "space_group": "P-1", "property": "point defect", "of": {"defect": "H vacancy", "site": ["H", "2i", 0.4397, 0.9528, 0.2924]}, "method": {"name": "HSE06 supercell at one k-point, with the atoms held where r²SCAN+rVV10 left them after a search in PBEsol, and corrected for its size", "program": "VASP 6.6.1, with our DFT code for the band gap and the permittivities, and pydefect 0.10.1 for the correction"}, "notes": ["The remaining notes are on the crystal's structure and ground state.", "In a crystal of molecules, the gap in r²SCAN+rVV10 was typically 35 to 45% narrower than by G₀W₀ in our tests."], "caution": "Some of these results are doubtful; see the notes after them.", "values": {"host_band_gap_eV": 3.52, "stable_charges": [1, 0, -1], "transition_levels": [{"charges": "+1/0", "above_valence_band_eV": 0.45, "below_conduction_band_eV": 3.07}, {"charges": "0/-1", "above_valence_band_eV": 2.38, "below_conduction_band_eV": 1.14}]}, "structure": {"cell": {"a": 6.767, "b": 10.85, "c": 11.089, "alpha": 109.08, "beta": 103.18, "gamma": 91.89}, "sites": [["C", "2i", 0.0184, 0.2287, 0.4026], ["C", "2i", 0.1022, 0.1244, 0.4335], ["C", "2i", 0.1275, 0.3526, 0.4481], ["C", "2i", 0.1948, 0.1844, 0.9051], ["C", "2i", 0.1905, 0.3677, 0.8227], ["C", "2i", 0.2157, 0.1342, 0.0056], ["C", "2i", 0.2141, 0.321, 0.9301], ["C", "2i", 0.2123, 0.4989, 0.8425], ["C", "2i", 0.2583, 0.221, 0.1365], ["C", "2i", 0.2572, 0.4096, 0.064], ["C", "2i", 0.2566, 0.5835, 0.973], ["C", "2i", 0.2795, 0.355, 0.1649], ["C", "2i", 0.2762, 0.5469, 0.0838], ["C", "2i", 0.3023, 0.1442, 0.5092], ["C", "2i", 0.3134, 0.6715, 0.1922], ["C", "2i", 0.3176, 0.7694, 0.1388], ["C", "2i", 0.3264, 0.3724, 0.5253], ["C", "2i", 0.3493, 0.9142, 0.1909], ["C", "2i", 0.4138, 0.2677, 0.554], ["H", "2i", 0.0165, 0.0281, 0.398], ["H", "2i", 0.062, 0.4322, 0.4211], ["H", "2i", 0.1632, 0.119, 0.8033], ["H", "2i", 0.1528, 0.2964, 0.7235], ["H", "2i", 0.1988, 0.0288, 0.9835], ["H", "2i", 0.1953, 0.5376, 0.7628], ["H", "2i", 0.2023, 0.9538, 0.1872], ["H", "2i", 0.2741, 0.1829, 0.2169], ["H", "2i", 0.3099, 0.4197, 0.2661], ["H", "2i", 0.37, 0.0618, 0.5292], ["H", "2i", 0.4128, 0.4686, 0.5603], ["H", "2i", 0.4265, 0.9481, 0.1293], ["H", "2i", 0.4397, 0.9528, 0.2924], ["O", "2i", 0.228, 0.602, 0.3802], ["O", "2i", 0.2526, 0.8382, 0.402], ["O", "2i", 0.2828, 0.7166, 0.0065], ["S", "2i", 0.3256, 0.7112, 0.3598], ["Br", "2i", 0.2482, 0.7976, 0.7089]], "relaxed_in": "r²SCAN+rVV10", "starting_structure": "a measured one from the Crystallography Open Database"}, "ground_state": {"method": "r²SCAN+rVV10", "program": "our DFT code", "energy_above_hull_meV_per_atom": 237, "magnetic_order": "none"}, "notes_on_the_results": {"notes": ["Charges from +3 to −1 were calculated, in a supercell of 148 atoms whose images lie 11.6 Å apart. There, at one mean-value k-point, away from Γ, VASP relaxed ten defect structures with PBEsol, and then, with r²SCAN+rVV10, the best at each charge that the defect held. A relaxation stops, often at its first step in the second functional, once it is predicted to gain under 4 meV more in the first or 8 meV in the second, and that gain is counted. One that runs out of steps may have up to 50 meV left. The size correction (after Kumagai and Oba) uses a static permittivity of 2.8 to 3.9 by axis. Of three sites it is on the one that is lowest at a charge of +1, by 2.28 and 2.32 eV in PBEsol. Its other charges were started only there, and on another site its levels may differ. Of the 13 sites that H has, only three were calculated.", "VASP then ran HSE06 on three of the defect's structures and on the perfect cell, with the atoms held. Those are the states that were stable in r²SCAN or might become so, and the hybrid hasn't tested any other charge. The valence-band top is the perfect cell's highest level, moved by r²SCAN's step from its k-point to the true top, and the gap of 3.5 eV is HSE06's by our DFT code.", "As the Fermi level rises through the gap, the defect's charge goes from +1 to 0, then −1. (+1/0) lies 0.45 eV above the valence-band top and 3.07 eV below the conduction-band bottom. (0/−1) lies 2.38 eV above the valence-band top and 1.14 eV below the conduction-band bottom.", "Counting from the valence-band top, the study from r²SCAN+rVV10's energies, in the same gap, has (+1/0) at 0.47 eV; (0/−1) at 2.35 eV. Not all of that study's levels are settled.", "At a charge of +1, one H atom nearby moves 1.2 Å, to lie between two empty sites, and then has 1 C at 1.08 Å, while one other H atom moves 0.7 Å. At a charge of 0, with one unpaired electron and 48% of the atoms' spin on two C, one H atom nearby moves 1.5 Å, into the empty site (so that the vacancy is then on that atom's site), and then has 1 C at 1.08 Å. At a charge of −1, one H atom nearby moves 1.6 Å, into the empty site (so that the vacancy is then on that atom's site), and then has 1 C at 1.08 Å.", "At a charge of 0 and −1 the vacancy has moved from the site that is named to a neighbouring one, which may be of another kind. Only the nearest neighbours are listed, so longer bonds may be left out.", "HSE06 often makes so wide a gap too narrow, by a few tenths of an eV or, in the widest, by over 2 eV, so levels may lie further from one edge or both than is given, and one just inside the true gap may be missed."], "on_the_method": {"known_error": "This sort of defect wasn't checked systematically, but donors' levels deeper than 0.1 eV were 0.3 eV from measured ones on average, and anion vacancies' 0.5 eV."}}, "run_times": {"this_property": ["Our DFT code, r²SCAN single point, 2 runs (74 atoms): 19 s (16 k-points) and 40 s (60 k-points) on 16 vCPUs (Intel Xeon).", "Our DFT code, r²SCAN single point with band energies, 3 runs (74 atoms): from 35 s (16 k-points, bands at 15 k-points) to 62 s (16 k-points, bands at 77 k-points) on 16 vCPUs (Intel Xeon), summing to 2.3 min.", "Our DFT code, HSE06 single point with band energies (74 atoms, 12 k-points, bands at 1 k-point): 4.8 min on 32 vCPUs (Intel Xeon).", "Our DFT code, r²SCAN DFPT Γ-point phonons, permittivity and Born charges with their ground state (74 atoms, 36 k-points, further k-points of its own for the field's response): 12 min on 16 vCPUs (Intel Xeon).", "pydefect, finite-size charge corrections, 11 runs: 2 to 3 s each on 4 vCPUs, summing to 26 s.", "Its runs, timed or not, include those on the perfect crystal, and the semilocal search for the defect's structures."]}}